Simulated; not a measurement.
{"formula": "MgH2", "space_group": "P4_2/mnm", "property": "relaxed structure and ground state", "method": {"name": "HSEsol", "program": "dft", "in_general": "The crystal is relaxed with density functional theory in a plane-wave PAW code, using HSEsol, a hybrid of PBEsol with a quarter of exact exchange at short range, with spin. DFT starts from a learned potential's guess (PET-MAD or PET-OMat) where that lies near the starting structure, and from the starting structure too where the guess goes far. A few collinear magnetic orders are tried wherever a moment survives, and the relaxation keeps the starting symmetry unless such an order lowers it. All this is at 0 K, for perfectly ordered crystals, without zero-point energy, spin–orbit coupling, a Hubbard U or long-range dispersion forces. Here r²SCAN relaxes each crystal first and searches its magnetic orders. HSEsol then relaxes it again on a coarser k-mesh, and its energy is corrected to the usual mesh by the change that r²SCAN shows between the two. In HSE06, where we tested it, that leaves an error of about 2 meV per atom in an insulator, and up to 20 in a metal. Where both functionals give a crystal no moments and a gap of over 0.15 eV, and r²SCAN shows that the coarser mesh displaces its structure, that is corrected in the same way.", "caveats": ["HSEsol keeps HSE06's screening length, which HSE06's authors chose partly by its agreement with 13 solids' measured band gaps, and this crystal may have been among them."]}, "values": {"volume_Å3_per_atom": 9.92, "density_g_per_cm3": 1.47, "formation_energy_eV_per_atom": -0.252, "band_gap_eV": 4.67, "least_direct_gap_eV": 5.67, "magnetic_order": "none"}, "structure": {"cell": {"a": 4.46, "c": 2.993}, "sites": [["Mg", "2a", 0, 0, 0], ["H", "4f", 0.3048, 0.3048, 0]], "relaxed_in": "HSEsol", "starting_structure": "a measured one from the Crystallography Open Database", "before_relaxation": {"space_group": "P4_2/mnm", "cell": {"a": 4.517, "c": 3.021}, "sites": [["Mg", "2a", 0, 0, 0], ["H", "4f", 0.306, 0.306, 0]]}}, "measured": ["Measured at an unlisted temperature: a = 4.517 Å and c = 3.021 Å (Ellinger et al., Journal of the American Chemical Society 77, 2647, 1955; COD 4124639). The relaxed volume is 3.4% smaller. In the measured cell, the relaxed fractional coordinates put every atom within 0.01 Å of its measured place."], "notes_on_the_results": {"notes": ["Relaxed MgH₂: space group P4_2/mnm, 6 atoms in the primitive cell, 9.92 Å³ per atom, 1.47 g/cm³", "Neighbours: Mg has 6 H (2 at 1.92 and 4 at 1.94 Å) [MgH₆ octahedron, angles 79 to 101°]. H has 3 Mg (1 at 1.92 and 2 at 1.94 Å). The shortest Mg–Mg distance is 2.99 Å.", "Formation energy: −0.252 eV per atom, from hcp Mg (space group P6_3/mmc) and H₂ molecules.", "Magnetism: no moments.", "r²SCAN had relaxed the crystal to 10.04 Å³ per atom.", "Band gap (HSEsol): 4.67 eV, indirect, from a point near k = (0.14, 0.14, 0) to a point near k = (0.4, 0.4, 0.5). The least direct gap is 5.67 eV, at a point near k = (0.36, 0.36, 0.5). On this structure r²SCAN's gap is 4.38 eV, and its least direct gap is 5.29 eV. Here k is in the reciprocal axes of the conventional cell."]}, "run_times": {"this_calculation": ["r²SCAN single point, 4 runs (6 atoms): from 2 s (576 k-points) to 5 s (144 k-points, spin-polarised) on 4 vCPUs, summing to 11 s.", "r²SCAN relaxation (6 atoms, 144 k-points, 5 steps): 6 s on 4 vCPUs (Intel Xeon Platinum 8488C).", "HSEsol relaxation (6 atoms, 54 k-points, 3 steps): 14 s on 16 vCPUs (AMD EPYC).", "r²SCAN single point with band energies, 3 runs (6 atoms, 144 k-points): from 2 s (bands at 120 k-points) to 3 s (bands at 7 k-points) on 4 vCPUs, summing to 7 s.", "HSEsol single point with band energies (6 atoms, 108 k-points, bands at 5 k-points): 6 s on 16 vCPUs (AMD EPYC).", "Together these used 6.9 vCPU-minutes."]}}